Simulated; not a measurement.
{"series": "on α-cristobalite SiO₂(101) with 4.9 single silanols per nm²: first MoCl₅ binds at O–H and loses Cl as HCl; and in this step HY replaces the grafted group's Cl with Y, releasing HCl", "what_changes": "the molecule HY", "about": "These values are gathered from the members' own records, and the series may have further members that aren't given here. A pair of members is compared in the methods that have both. The methods disagree on it if two put it in opposite orders, each by more than any stated margin, and it's otherwise too close to tell if one is within that margin. Signs are counted likewise. A percentage is null where the mean size is within the margin. Agreement between methods doesn't show that they're right.", "quantities": [{"quantity": "the barrier from the lowest earlier minimum on the surface to the saddle, in eV", "methods_and_checks": ["Plane-wave PAW DFT on slabs in the DFT code, with no zero-point terms. A learned potential proposed the structures, r²SCAN+rVV10 converged them, and any other method is a single point on those. This sort of step missed our check against measurements. Against 4 measured apparent activation energies, of silanes with silica's OH and of water with Al–CH₃, with zero-point terms added, r²SCAN+rVV10 was off by 0.27 eV on average (31% of their mean size), and too low in 2. On the same structures the error was 0.26 eV (30%) in HSE06-D3(BJ), 0.28 eV (33%) in rev-vdW-DF2, 0.48 eV (56%) in RPBE. Of 5 differences over 0.3 eV between those cases, r²SCAN+rVV10 had the right sign in 3, and was off by 0.45 eV (55%) on average. One reference was measured in supercritical CO₂, and one is our slope through two measured rates. No barrier of a metal precursor, or on a nitride, was checked. As a rough test of energies, one molecule's ligand exchanges in r²SCAN+rVV10 released this share of a whole cycle's measured heat, which includes the film's condensation: 72% for Al₂O₃. RPBE has no dispersion term, so can put a state that dispersion binds, as it does a large adsorbed molecule, far too high. The methods' agreement is therefore also counted without it. A value “on a cluster” is a hybrid's on the slab, corrected to the named method on a cluster that is cut from it, and so isn't independent of that hybrid's."], "members": [{"member": "HCOOH", "note": "Its own record lists a doubt.", "r²SCAN+rVV10": 0.89, "CCSD(T) on a cluster": 0.88, "HSE06-D3(BJ)": 0.93, "rev-vdW-DF2": 0.82, "RPBE": 0.91, "ωB97M-V on a cluster": 0.9}, {"member": "H₂", "r²SCAN+rVV10": 0.91, "HSE06-D3(BJ)": 1.01, "rev-vdW-DF2": 0.99, "RPBE": 1.14}, {"member": "H₂O", "note": "Its own record lists a doubt.", "r²SCAN+rVV10": 1.02, "CCSD(T) on a cluster": 1.12, "HSE06-D3(BJ)": 1.01, "rev-vdW-DF2": 0.93, "RPBE": 0.86, "ωB97M-V on a cluster": 1.07}, {"member": "H₂O₂", "note": "Its own record lists a doubt. Its saddle is very loose, or another motion's.", "r²SCAN+rVV10": 0.85, "CCSD(T) on a cluster": 0.98, "HSE06-D3(BJ)": 0.96, "rev-vdW-DF2": 0.78, "RPBE": 0.72, "ωB97M-V on a cluster": 0.97}, {"member": "H₂S", "r²SCAN+rVV10": 0.72, "CCSD(T) on a cluster": 0.76, "HSE06-D3(BJ)": 0.65, "rev-vdW-DF2": 0.7, "RPBE": 0.69, "ωB97M-V on a cluster": 0.74}, {"member": "MeOH", "note": "Its own record lists a doubt. Its largest rise ends at a product far above its lowest. Its saddle is very loose, or another motion's.", "r²SCAN+rVV10": 0.73, "CCSD(T) on a cluster": 0.86, "HSE06-D3(BJ)": 0.77, "rev-vdW-DF2": 0.67, "RPBE": 0.67, "ωB97M-V on a cluster": 0.85}, {"member": "NH₃", "r²SCAN+rVV10": 1.55, "CCSD(T) on a cluster": 1.37, "HSE06-D3(BJ)": 1.38, "rev-vdW-DF2": 1.45, "RPBE": 1.06, "ωB97M-V on a cluster": 1.37}, {"member": "N₂H₄", "note": "Its value was withheld."}, {"member": "iPrOH", "note": "Its own record lists a doubt. Its largest rise ends at a product far above its lowest.", "r²SCAN+rVV10": 0.82, "CCSD(T) on a cluster": 0.93, "HSE06-D3(BJ)": 0.89, "rev-vdW-DF2": 0.77, "RPBE": 0.85, "ωB97M-V on a cluster": 0.97}], "agreement": {"margin": 0.03, "all methods but CCSD(T) on a cluster and RPBE and ωB97M-V on a cluster": {"on_each_member's_sign": {"agree": 8, "disagree": 0}, "on_each_pair's_order": {"agree": 23, "disagree": 1, "too_close_to_tell": 4}}, "all methods": {"on_each_member's_sign": {"agree": 8, "disagree": 0}, "on_each_pair's_order": {"agree": 17, "disagree": 6, "too_close_to_tell": 5}}, "HSE06-D3(BJ) against r²SCAN+rVV10": {"on_each_member's_sign": {"agree": 8, "disagree": 0}, "on_each_pair's_order": {"agree": 23, "disagree": 0, "too_close_to_tell": 5}, "mean_difference": 0.0137, "mean_absolute_difference_as_percent_of_the_mean_size": 8.1, "mean_absolute_difference_in_changes_between_members_as_percent_of_their_mean_size": 40.3}, "rev-vdW-DF2 against r²SCAN+rVV10": {"on_each_member's_sign": {"agree": 8, "disagree": 0}, "on_each_pair's_order": {"agree": 24, "disagree": 1, "too_close_to_tell": 3}, "mean_difference": -0.0475, "mean_absolute_difference_as_percent_of_the_mean_size": 7.2, "mean_absolute_difference_in_changes_between_members_as_percent_of_their_mean_size": 22.2}, "RPBE against r²SCAN+rVV10": {"on_each_member's_sign": {"agree": 8, "disagree": 0}, "on_each_pair's_order": {"agree": 20, "disagree": 3, "too_close_to_tell": 5}, "mean_difference": -0.0738, "mean_absolute_difference_as_percent_of_the_mean_size": 15.4, "mean_absolute_difference_in_changes_between_members_as_percent_of_their_mean_size": 85.5}, "CCSD(T) on a cluster against r²SCAN+rVV10": {"on_each_member's_sign": {"agree": 7, "disagree": 0}, "on_each_pair's_order": {"agree": 16, "disagree": 2, "too_close_to_tell": 3}, "mean_difference": 0.0457, "mean_absolute_difference_as_percent_of_the_mean_size": 10.6, "mean_absolute_difference_in_changes_between_members_as_percent_of_their_mean_size": 40.8}, "ωB97M-V on a cluster against r²SCAN+rVV10": {"on_each_member's_sign": {"agree": 7, "disagree": 0}, "on_each_pair's_order": {"agree": 17, "disagree": 2, "too_close_to_tell": 2}, "mean_difference": 0.0414, "mean_absolute_difference_as_percent_of_the_mean_size": 9.9, "mean_absolute_difference_in_changes_between_members_as_percent_of_their_mean_size": 41.7}}}, {"quantity": "the largest rise on the whole way from the reactants to the products, any desorption included, in eV", "methods_and_checks": ["Plane-wave PAW DFT on slabs in the DFT code, with no zero-point terms. A learned potential proposed the structures, r²SCAN+rVV10 converged them, and any other method is a single point on those. This sort of step missed our check against measurements. Against 4 measured apparent activation energies, of silanes with silica's OH and of water with Al–CH₃, with zero-point terms added, r²SCAN+rVV10 was off by 0.27 eV on average (31% of their mean size), and too low in 2. On the same structures the error was 0.26 eV (30%) in HSE06-D3(BJ), 0.28 eV (33%) in rev-vdW-DF2, 0.48 eV (56%) in RPBE. Of 5 differences over 0.3 eV between those cases, r²SCAN+rVV10 had the right sign in 3, and was off by 0.45 eV (55%) on average. One reference was measured in supercritical CO₂, and one is our slope through two measured rates. No barrier of a metal precursor, or on a nitride, was checked. As a rough test of energies, one molecule's ligand exchanges in r²SCAN+rVV10 released this share of a whole cycle's measured heat, which includes the film's condensation: 72% for Al₂O₃. RPBE has no dispersion term, so can put a state that dispersion binds, as it does a large adsorbed molecule, far too high. The methods' agreement is therefore also counted without it. A value “on a cluster” is a hybrid's on the slab, corrected to the named method on a cluster that is cut from it, and so isn't independent of that hybrid's."], "members": [{"member": "HCOOH", "note": "Its own record lists a doubt.", "r²SCAN+rVV10": 0.89, "CCSD(T) on a cluster": 0.88, "HSE06-D3(BJ)": 0.93, "rev-vdW-DF2": 0.82, "RPBE": 0.91, "ωB97M-V on a cluster": 0.9}, {"member": "H₂", "r²SCAN+rVV10": 0.99, "CCSD(T) on a cluster": 0.75, "HSE06-D3(BJ)": 1.01, "rev-vdW-DF2": 1.03, "RPBE": 1.17, "ωB97M-V on a cluster": 0.69}, {"member": "H₂O", "note": "Its own record lists a doubt.", "r²SCAN+rVV10": 1.3, "CCSD(T) on a cluster": 1.16, "HSE06-D3(BJ)": 1.19, "rev-vdW-DF2": 1.18, "RPBE": 0.86, "ωB97M-V on a cluster": 1.14}, {"member": "H₂O₂", "note": "Its own record lists a doubt.", "r²SCAN+rVV10": 1.11, "CCSD(T) on a cluster": 1.13, "HSE06-D3(BJ)": 1.11, "rev-vdW-DF2": 0.94, "RPBE": 0.72, "ωB97M-V on a cluster": 1.17}, {"member": "H₂S", "r²SCAN+rVV10": 0.85, "CCSD(T) on a cluster": 0.76, "HSE06-D3(BJ)": 0.73, "rev-vdW-DF2": 0.8, "RPBE": 0.71, "ωB97M-V on a cluster": 0.74}, {"member": "MeOH", "note": "Its own record lists a doubt. Its largest rise ends at a product far above its lowest.", "r²SCAN+rVV10": 1.31, "CCSD(T) on a cluster": 1.2, "HSE06-D3(BJ)": 1.25, "rev-vdW-DF2": 1.16, "RPBE": 0.67, "ωB97M-V on a cluster": 1.25}, {"member": "NH₃", "r²SCAN+rVV10": 1.87, "CCSD(T) on a cluster": 1.69, "HSE06-D3(BJ)": 1.74, "rev-vdW-DF2": 1.76, "RPBE": 1.14, "ωB97M-V on a cluster": 1.68}, {"member": "N₂H₄", "note": "Its value was withheld."}, {"member": "iPrOH", "note": "Its own record lists a doubt. Its largest rise ends at a product far above its lowest.", "r²SCAN+rVV10": 1.3, "CCSD(T) on a cluster": 1.15, "HSE06-D3(BJ)": 1.21, "rev-vdW-DF2": 1.16, "RPBE": 0.85, "ωB97M-V on a cluster": 1.19}], "agreement": {"margin": 0.03, "all methods but CCSD(T) on a cluster and RPBE and ωB97M-V on a cluster": {"on_each_member's_sign": {"agree": 8, "disagree": 0}, "on_each_pair's_order": {"agree": 23, "disagree": 1, "too_close_to_tell": 4}}, "all methods": {"on_each_member's_sign": {"agree": 8, "disagree": 0}, "on_each_pair's_order": {"agree": 8, "disagree": 14, "too_close_to_tell": 6}}, "HSE06-D3(BJ) against r²SCAN+rVV10": {"on_each_member's_sign": {"agree": 8, "disagree": 0}, "on_each_pair's_order": {"agree": 25, "disagree": 0, "too_close_to_tell": 3}, "mean_difference": -0.0563, "mean_absolute_difference_as_percent_of_the_mean_size": 5.9, "mean_absolute_difference_in_changes_between_members_as_percent_of_their_mean_size": 21.7}, "rev-vdW-DF2 against r²SCAN+rVV10": {"on_each_member's_sign": {"agree": 8, "disagree": 0}, "on_each_pair's_order": {"agree": 23, "disagree": 1, "too_close_to_tell": 4}, "mean_difference": -0.0963, "mean_absolute_difference_as_percent_of_the_mean_size": 8.8, "mean_absolute_difference_in_changes_between_members_as_percent_of_their_mean_size": 21.1}, "CCSD(T) on a cluster against r²SCAN+rVV10": {"on_each_member's_sign": {"agree": 8, "disagree": 0}, "on_each_pair's_order": {"agree": 21, "disagree": 1, "too_close_to_tell": 6}, "mean_difference": -0.113, "mean_absolute_difference_as_percent_of_the_mean_size": 9.8, "mean_absolute_difference_in_changes_between_members_as_percent_of_their_mean_size": 27.8}, "RPBE against r²SCAN+rVV10": {"on_each_member's_sign": {"agree": 8, "disagree": 0}, "on_each_pair's_order": {"agree": 13, "disagree": 10, "too_close_to_tell": 5}, "mean_difference": -0.324, "mean_absolute_difference_as_percent_of_the_mean_size": 31.1, "mean_absolute_difference_in_changes_between_members_as_percent_of_their_mean_size": 102.8}, "ωB97M-V on a cluster against r²SCAN+rVV10": {"on_each_member's_sign": {"agree": 8, "disagree": 0}, "on_each_pair's_order": {"agree": 21, "disagree": 2, "too_close_to_tell": 5}, "mean_difference": -0.108, "mean_absolute_difference_as_percent_of_the_mean_size": 10.4, "mean_absolute_difference_in_changes_between_members_as_percent_of_their_mean_size": 36.9}}}, {"quantity": "the saddle's energy from the gas, in eV", "methods_and_checks": ["Plane-wave PAW DFT on slabs in the DFT code, with no zero-point terms. A learned potential proposed the structures, r²SCAN+rVV10 converged them, and any other method is a single point on those. This sort of step missed our check against measurements. Against 4 measured apparent activation energies, of silanes with silica's OH and of water with Al–CH₃, with zero-point terms added, r²SCAN+rVV10 was off by 0.27 eV on average (31% of their mean size), and too low in 2. On the same structures the error was 0.26 eV (30%) in HSE06-D3(BJ), 0.28 eV (33%) in rev-vdW-DF2, 0.48 eV (56%) in RPBE. Of 5 differences over 0.3 eV between those cases, r²SCAN+rVV10 had the right sign in 3, and was off by 0.45 eV (55%) on average. One reference was measured in supercritical CO₂, and one is our slope through two measured rates. No barrier of a metal precursor, or on a nitride, was checked. As a rough test of energies, one molecule's ligand exchanges in r²SCAN+rVV10 released this share of a whole cycle's measured heat, which includes the film's condensation: 72% for Al₂O₃. RPBE has no dispersion term, so can put a state that dispersion binds, as it does a large adsorbed molecule, far too high. The methods' agreement is therefore also counted without it. A value “on a cluster” is a hybrid's on the slab, corrected to the named method on a cluster that is cut from it, and so isn't independent of that hybrid's."], "members": [{"member": "HCOOH", "note": "Its own record lists a doubt.", "r²SCAN+rVV10": -0.06, "CCSD(T) on a cluster": 0.0, "HSE06-D3(BJ)": 0.12, "rev-vdW-DF2": 0.05, "RPBE": 0.79, "ωB97M-V on a cluster": 0.03}, {"member": "H₂", "r²SCAN+rVV10": 0.84, "HSE06-D3(BJ)": 0.92, "rev-vdW-DF2": 0.91, "RPBE": 1.17}, {"member": "H₂O", "note": "Its own record lists a doubt.", "r²SCAN+rVV10": -0.12, "CCSD(T) on a cluster": 0.1, "HSE06-D3(BJ)": 0.04, "rev-vdW-DF2": -0.05, "RPBE": 0.48, "ωB97M-V on a cluster": 0.07}, {"member": "H₂O₂", "note": "Its own record lists a doubt. Its saddle is very loose, or another motion's.", "r²SCAN+rVV10": -0.3, "CCSD(T) on a cluster": -0.04, "HSE06-D3(BJ)": 0.03, "rev-vdW-DF2": -0.23, "RPBE": 0.5, "ωB97M-V on a cluster": -0.01}, {"member": "H₂S", "r²SCAN+rVV10": -0.05, "CCSD(T) on a cluster": 0.06, "HSE06-D3(BJ)": -0.06, "rev-vdW-DF2": 0.01, "RPBE": 0.71, "ωB97M-V on a cluster": 0.08}, {"member": "MeOH", "note": "Its own record lists a doubt. Its largest rise ends at a product far above its lowest. Its saddle is very loose, or another motion's.", "r²SCAN+rVV10": -0.49, "CCSD(T) on a cluster": -0.27, "HSE06-D3(BJ)": -0.25, "rev-vdW-DF2": -0.39, "RPBE": 0.48, "ωB97M-V on a cluster": -0.25}, {"member": "NH₃", "r²SCAN+rVV10": 0.03, "CCSD(T) on a cluster": -0.1, "HSE06-D3(BJ)": -0.03, "rev-vdW-DF2": 0.07, "RPBE": 0.32, "ωB97M-V on a cluster": -0.06}, {"member": "N₂H₄", "note": "Its value was withheld."}, {"member": "iPrOH", "note": "Its own record lists a doubt. Its largest rise ends at a product far above its lowest.", "r²SCAN+rVV10": -0.44, "CCSD(T) on a cluster": -0.27, "HSE06-D3(BJ)": -0.21, "rev-vdW-DF2": -0.34, "RPBE": 0.83, "ωB97M-V on a cluster": -0.18}], "agreement": {"margin": 0.03, "all methods but CCSD(T) on a cluster and RPBE and ωB97M-V on a cluster": {"on_each_member's_sign": {"agree": 3, "disagree": 2, "too_close_to_tell": 3}, "on_each_pair's_order": {"agree": 20, "disagree": 5, "too_close_to_tell": 3}}, "all methods": {"on_each_member's_sign": {"agree": 1, "disagree": 7}, "on_each_pair's_order": {"agree": 10, "disagree": 14, "too_close_to_tell": 4}}, "HSE06-D3(BJ) against r²SCAN+rVV10": {"on_each_member's_sign": {"agree": 4, "disagree": 2, "too_close_to_tell": 2}, "on_each_pair's_order": {"agree": 20, "disagree": 5, "too_close_to_tell": 3}, "mean_difference": 0.144, "mean_absolute_difference_as_percent_of_the_mean_size": 55.4, "mean_absolute_difference_in_changes_between_members_as_percent_of_their_mean_size": 35.7}, "rev-vdW-DF2 against r²SCAN+rVV10": {"on_each_member's_sign": {"agree": 5, "disagree": 1, "too_close_to_tell": 2}, "on_each_pair's_order": {"agree": 26, "disagree": 0, "too_close_to_tell": 2}, "mean_difference": 0.0775, "mean_absolute_difference_as_percent_of_the_mean_size": 26.6, "mean_absolute_difference_in_changes_between_members_as_percent_of_their_mean_size": 6.3}, "RPBE against r²SCAN+rVV10": {"on_each_member's_sign": {"agree": 1, "disagree": 6, "too_close_to_tell": 1}, "on_each_pair's_order": {"agree": 14, "disagree": 10, "too_close_to_tell": 4}, "mean_difference": 0.734, "mean_absolute_difference_as_percent_of_the_mean_size": 251.9, "mean_absolute_difference_in_changes_between_members_as_percent_of_their_mean_size": 87.0}, "CCSD(T) on a cluster against r²SCAN+rVV10": {"on_each_member's_sign": {"agree": 3, "disagree": 2, "too_close_to_tell": 2}, "on_each_pair's_order": {"agree": 13, "disagree": 6, "too_close_to_tell": 2}, "mean_difference": 0.13, "mean_absolute_difference_as_percent_of_the_mean_size": 78.5, "mean_absolute_difference_in_changes_between_members_as_percent_of_their_mean_size": 62.0}, "ωB97M-V on a cluster against r²SCAN+rVV10": {"on_each_member's_sign": {"agree": 2, "disagree": 2, "too_close_to_tell": 3}, "on_each_pair's_order": {"agree": 14, "disagree": 5, "too_close_to_tell": 2}, "mean_difference": 0.159, "mean_absolute_difference_as_percent_of_the_mean_size": 86.6, "mean_absolute_difference_in_changes_between_members_as_percent_of_their_mean_size": 61.6}}}, {"quantity": "the adsorption energy, in eV", "methods_and_checks": ["Plane-wave PAW DFT on slabs in the DFT code, with no zero-point terms. A learned potential proposed the structures, r²SCAN+rVV10 converged them, and any other method is a single point on those. This sort of step missed our check against measurements. Against 4 measured apparent activation energies, of silanes with silica's OH and of water with Al–CH₃, with zero-point terms added, r²SCAN+rVV10 was off by 0.27 eV on average (31% of their mean size), and too low in 2. On the same structures the error was 0.26 eV (30%) in HSE06-D3(BJ), 0.28 eV (33%) in rev-vdW-DF2, 0.48 eV (56%) in RPBE. Of 5 differences over 0.3 eV between those cases, r²SCAN+rVV10 had the right sign in 3, and was off by 0.45 eV (55%) on average. One reference was measured in supercritical CO₂, and one is our slope through two measured rates. No barrier of a metal precursor, or on a nitride, was checked. As a rough test of energies, one molecule's ligand exchanges in r²SCAN+rVV10 released this share of a whole cycle's measured heat, which includes the film's condensation: 72% for Al₂O₃. RPBE has no dispersion term, so can put a state that dispersion binds, as it does a large adsorbed molecule, far too high. The methods' agreement is therefore also counted without it. A value “on a cluster” is a hybrid's on the slab, corrected to the named method on a cluster that is cut from it, and so isn't independent of that hybrid's."], "members": [{"member": "HCOOH", "note": "Its own record lists a doubt.", "r²SCAN+rVV10": -0.94, "CCSD(T) on a cluster": -0.88, "HSE06-D3(BJ)": -0.81, "rev-vdW-DF2": -0.78, "RPBE": -0.13, "ωB97M-V on a cluster": -0.88}, {"member": "H₂", "r²SCAN+rVV10": -0.07, "CCSD(T) on a cluster": -0.09, "HSE06-D3(BJ)": -0.09, "rev-vdW-DF2": -0.08, "RPBE": 0.04, "ωB97M-V on a cluster": -0.08}, {"member": "H₂O", "note": "Its own record lists a doubt.", "r²SCAN+rVV10": -1.14, "CCSD(T) on a cluster": -1.02, "HSE06-D3(BJ)": -0.98, "rev-vdW-DF2": -0.98, "RPBE": -0.38, "ωB97M-V on a cluster": -1.01}, {"member": "H₂O₂", "note": "Its own record lists a doubt.", "r²SCAN+rVV10": -1.15, "CCSD(T) on a cluster": -1.02, "HSE06-D3(BJ)": -0.94, "rev-vdW-DF2": -1.0, "RPBE": -0.22, "ωB97M-V on a cluster": -0.98}, {"member": "H₂S", "r²SCAN+rVV10": -0.77, "CCSD(T) on a cluster": -0.7, "HSE06-D3(BJ)": -0.71, "rev-vdW-DF2": -0.7, "RPBE": 0.02, "ωB97M-V on a cluster": -0.66}, {"member": "MeOH", "note": "Its own record lists a doubt. Its largest rise ends at a product far above its lowest.", "r²SCAN+rVV10": -1.21, "CCSD(T) on a cluster": -1.13, "HSE06-D3(BJ)": -1.02, "rev-vdW-DF2": -1.06, "RPBE": -0.19, "ωB97M-V on a cluster": -1.1}, {"member": "NH₃", "r²SCAN+rVV10": -1.52, "CCSD(T) on a cluster": -1.46, "HSE06-D3(BJ)": -1.42, "rev-vdW-DF2": -1.38, "RPBE": -0.74, "ωB97M-V on a cluster": -1.43}, {"member": "N₂H₄", "note": "Its own record lists a doubt.", "r²SCAN+rVV10": -1.81, "CCSD(T) on a cluster": -1.73, "HSE06-D3(BJ)": -1.67, "rev-vdW-DF2": -1.66, "RPBE": -0.78, "ωB97M-V on a cluster": -1.67}, {"member": "iPrOH", "note": "Its own record lists a doubt. Its largest rise ends at a product far above its lowest.", "r²SCAN+rVV10": -1.26, "CCSD(T) on a cluster": -1.19, "HSE06-D3(BJ)": -1.11, "rev-vdW-DF2": -1.11, "RPBE": -0.03, "ωB97M-V on a cluster": -1.15}], "agreement": {"margin": 0.03, "all methods but CCSD(T) on a cluster and RPBE and ωB97M-V on a cluster": {"on_each_member's_sign": {"agree": 9, "disagree": 0}, "on_each_pair's_order": {"agree": 35, "disagree": 0, "too_close_to_tell": 1}}, "all methods": {"on_each_member's_sign": {"agree": 6, "disagree": 1, "too_close_to_tell": 2}, "on_each_pair's_order": {"agree": 28, "disagree": 5, "too_close_to_tell": 3}}, "HSE06-D3(BJ) against r²SCAN+rVV10": {"on_each_member's_sign": {"agree": 9, "disagree": 0}, "on_each_pair's_order": {"agree": 35, "disagree": 0, "too_close_to_tell": 1}, "mean_difference": 0.124, "mean_absolute_difference_as_percent_of_the_mean_size": 11.8, "mean_absolute_difference_in_changes_between_members_as_percent_of_their_mean_size": 14.6}, "rev-vdW-DF2 against r²SCAN+rVV10": {"on_each_member's_sign": {"agree": 9, "disagree": 0}, "on_each_pair's_order": {"agree": 35, "disagree": 0, "too_close_to_tell": 1}, "mean_difference": 0.124, "mean_absolute_difference_as_percent_of_the_mean_size": 11.6, "mean_absolute_difference_in_changes_between_members_as_percent_of_their_mean_size": 9.8}, "CCSD(T) on a cluster against r²SCAN+rVV10": {"on_each_member's_sign": {"agree": 9, "disagree": 0}, "on_each_pair's_order": {"agree": 35, "disagree": 0, "too_close_to_tell": 1}, "mean_difference": 0.0722, "mean_absolute_difference_as_percent_of_the_mean_size": 7.0, "mean_absolute_difference_in_changes_between_members_as_percent_of_their_mean_size": 8.4}, "RPBE against r²SCAN+rVV10": {"on_each_member's_sign": {"agree": 6, "disagree": 1, "too_close_to_tell": 2}, "on_each_pair's_order": {"agree": 28, "disagree": 5, "too_close_to_tell": 3}, "mean_difference": 0.829, "mean_absolute_difference_as_percent_of_the_mean_size": 75.6, "mean_absolute_difference_in_changes_between_members_as_percent_of_their_mean_size": 59.6}, "ωB97M-V on a cluster against r²SCAN+rVV10": {"on_each_member's_sign": {"agree": 9, "disagree": 0}, "on_each_pair's_order": {"agree": 35, "disagree": 0, "too_close_to_tell": 1}, "mean_difference": 0.101, "mean_absolute_difference_as_percent_of_the_mean_size": 9.4, "mean_absolute_difference_in_changes_between_members_as_percent_of_their_mean_size": 10.5}}}, {"quantity": "the reaction energy, in eV", "methods_and_checks": ["Plane-wave PAW DFT on slabs in the DFT code, with no zero-point terms. A learned potential proposed the structures, r²SCAN+rVV10 converged them, and any other method is a single point on those. This sort of step missed our check against measurements. Against 4 measured apparent activation energies, of silanes with silica's OH and of water with Al–CH₃, with zero-point terms added, r²SCAN+rVV10 was off by 0.27 eV on average (31% of their mean size), and too low in 2. On the same structures the error was 0.26 eV (30%) in HSE06-D3(BJ), 0.28 eV (33%) in rev-vdW-DF2, 0.48 eV (56%) in RPBE. Of 5 differences over 0.3 eV between those cases, r²SCAN+rVV10 had the right sign in 3, and was off by 0.45 eV (55%) on average. One reference was measured in supercritical CO₂, and one is our slope through two measured rates. No barrier of a metal precursor, or on a nitride, was checked. As a rough test of energies, one molecule's ligand exchanges in r²SCAN+rVV10 released this share of a whole cycle's measured heat, which includes the film's condensation: 72% for Al₂O₃. RPBE has no dispersion term, so can put a state that dispersion binds, as it does a large adsorbed molecule, far too high. The methods' agreement is therefore also counted without it. A value “on a cluster” is a hybrid's on the slab, corrected to the named method on a cluster that is cut from it, and so isn't independent of that hybrid's."], "members": [{"member": "HCOOH", "note": "Its own record lists a doubt.", "r²SCAN+rVV10": -0.18, "HSE06-D3(BJ)": 0.07, "rev-vdW-DF2": -0.1, "RPBE": 0.19}, {"member": "H₂", "r²SCAN+rVV10": 0.92, "CCSD(T) on a cluster": 0.66, "HSE06-D3(BJ)": 0.71, "rev-vdW-DF2": 0.95, "RPBE": 0.62, "ωB97M-V on a cluster": 0.6}, {"member": "H₂O", "note": "Its own record lists a doubt.", "r²SCAN+rVV10": -0.02, "HSE06-D3(BJ)": 0.06, "rev-vdW-DF2": 0.03, "RPBE": 0.14}, {"member": "H₂O₂", "note": "Its own record lists a doubt.", "r²SCAN+rVV10": -0.43, "HSE06-D3(BJ)": -0.21, "rev-vdW-DF2": -0.37, "RPBE": -0.05}, {"member": "H₂S", "r²SCAN+rVV10": -0.11, "HSE06-D3(BJ)": -0.15, "rev-vdW-DF2": -0.12, "RPBE": -0.08}, {"member": "MeOH", "note": "Its own record lists a doubt. Its largest rise ends at a product far above its lowest.", "r²SCAN+rVV10": -0.53, "HSE06-D3(BJ)": -0.31, "rev-vdW-DF2": -0.46, "RPBE": 0.09}, {"member": "NH₃", "r²SCAN+rVV10": 0.07, "HSE06-D3(BJ)": 0.03, "rev-vdW-DF2": 0.07, "RPBE": 0.08}, {"member": "N₂H₄", "note": "Its own record lists a doubt.", "r²SCAN+rVV10": -0.82, "HSE06-D3(BJ)": -0.8, "rev-vdW-DF2": -0.76, "RPBE": -0.42}, {"member": "iPrOH", "note": "Its own record lists a doubt. Its largest rise ends at a product far above its lowest.", "r²SCAN+rVV10": -0.63, "HSE06-D3(BJ)": -0.45, "rev-vdW-DF2": -0.56, "RPBE": 0.11}], "agreement": {"margin": 0.03, "all methods but RPBE and CCSD(T) on a cluster and ωB97M-V on a cluster": {"on_each_member's_sign": {"agree": 6, "disagree": 1, "too_close_to_tell": 2}, "on_each_pair's_order": {"agree": 32, "disagree": 2, "too_close_to_tell": 2}}, "all methods": {"on_each_member's_sign": {"agree": 4, "disagree": 3, "too_close_to_tell": 2}, "on_each_pair's_order": {"agree": 23, "disagree": 8, "too_close_to_tell": 5}}, "HSE06-D3(BJ) against r²SCAN+rVV10": {"on_each_member's_sign": {"agree": 6, "disagree": 1, "too_close_to_tell": 2}, "on_each_pair's_order": {"agree": 32, "disagree": 2, "too_close_to_tell": 2}, "mean_difference": 0.0756, "mean_absolute_difference_as_percent_of_the_mean_size": 34.0, "mean_absolute_difference_in_changes_between_members_as_percent_of_their_mean_size": 31.7}, "rev-vdW-DF2 against r²SCAN+rVV10": {"on_each_member's_sign": {"agree": 8, "disagree": 0, "too_close_to_tell": 1}, "on_each_pair's_order": {"agree": 35, "disagree": 0, "too_close_to_tell": 1}, "mean_difference": 0.0456, "mean_absolute_difference_as_percent_of_the_mean_size": 11.6, "mean_absolute_difference_in_changes_between_members_as_percent_of_their_mean_size": 6.3}, "RPBE against r²SCAN+rVV10": {"on_each_member's_sign": {"agree": 5, "disagree": 3, "too_close_to_tell": 1}, "on_each_pair's_order": {"agree": 23, "disagree": 8, "too_close_to_tell": 5}, "mean_difference": 0.268, "mean_absolute_difference_as_percent_of_the_mean_size": 81.1, "mean_absolute_difference_in_changes_between_members_as_percent_of_their_mean_size": 66.8}}}]}